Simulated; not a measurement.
{"formula": "TaNbMnRu", "space_group": "P4mm", "property": "Mössbauer parameters", "of": {"nucleus": "99Ru"}, "method": {"name": "r²SCAN", "program": "dft", "known_error": "In our tests its isomer shifts missed 11 measured ones by 0.06 mm/s on average, of a range of 1.9."}, "notes": ["The parameters are for atoms at rest. Velocities are for the γ ray of 89.4 keV. The coupling is eQVzz, for the excited level's tabulated quadrupole moment Q of +231 mb (Stone, IAEA, INDC(NDS)-0833, 2021).", "The isomer shift is against Ru metal, from the density at the nucleus by a straight line that is fitted to the measured shifts of 11 sites. Four of those are complex ions, which we calculated in salts of our own choice. We haven't compared this nucleus's calculated couplings with measured ones.", "Spin–orbit coupling is left out, which can move the gradients at and beside Ta. In our tests it moved some heavy elements' by next to nothing, and Bi's in Bi₂Se₃ by over half."], "structure": {"cell": {"a": 3.086, "c": 6.272}, "sites": [["Ta", "1a", 0, 0, 0], ["Nb", "1a", 0, 0, 0.4744], ["Mn", "1b", 0.5, 0.5, 0.235], ["Ru", "1b", 0.5, 0.5, 0.7449]], "relaxed_in": "r²SCAN", "starting_structure": "a calculated one from the Alexandria database"}, "values": {"sites": {"Ru": {"isomer_shift_mm_per_s": 0.01, "quadrupole_coupling_mm_per_s": 0.05, "Vzz_1e21_V_per_m2": 0.58, "asymmetry": 0, "Vzz_axis": "along c"}}}, "ground_state": {"method": "r²SCAN", "program": "dft", "energy_above_hull_meV_per_atom": 63, "magnetic_order": "none"}, "notes_on_the_results": {"notes": ["By Löwdin's projections, Ru's d orbitals hold 7.33 electrons, and dxy + dx²−y² − (dxz + dyz)/2 − dz² is +0.05, with z along the axis of Vzz. These counts move charge from anions to cations, so they compare only between sites with like neighbours, and to about 0.03 electron. A positive imbalance makes Vzz more positive, but uneven p orbitals, which aren't counted, often outweigh it."]}, "run_times": {"this_property": ["r²SCAN single point with electric field gradients (4 atoms, 16,224 k-points): 25 s on 16 vCPUs (AMD EPYC).", "r²SCAN single point with electric field gradients (4 atoms, 6,084 k-points): 41 s on 4 vCPUs (AMD EPYC).", "r²SCAN single point (4 atoms, 3,388 k-points): 33 s on 4 vCPUs (AMD EPYC).", "Together these used 12 vCPU-minutes."]}}